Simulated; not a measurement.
{"formula": "Ba2Sr6IrPt", "space_group": "Fm-3m", "property": "optical response and colour of a metal", "method": {"name": "r²SCAN", "program": "dft", "known_error": "In our tests on 21 metals, its reflectance near 633 nm missed the measured one by 4 percentage points in the median, but by 19 to 28 in copper, TiN and AuAl₂, and in an earlier test by 38 in VN."}, "notes": ["The spectrum is that of independent particles, without local fields or spin–orbit coupling. The free electrons' damping isn't calculated, but taken as 0.1 eV. The transitions between bands are smeared by 0.1 eV, and their lifetimes, which would smooth peaks and dips, are left out.", "A reflectance is a flat surface's at normal incidence, and the colour is that of its mirror reflection in daylight. They and ε are means over polarisations. The film is free-standing and has that mean ε, and the sunlight is AM1.5G. The sphere is far smaller than the wavelength, and a value for a range is a mean over photon energy. The dip is the lowest clear local minimum from 390 to 750 nm, and its place is only rough.", "The lowest plasmon is taken as the first energy at which ε₁ rises through zero with an ε₂ under 2, or under 5 if that zero is sharp. The strongest peak of energy loss can lie far higher."], "values": {"unscreened_plasma_energy_of_free_electrons_eV": 2.58, "lowest_plasmon_eV": 5.58, "interband_onset_eV": null, "reflectance_percent": {"450 nm": 44, "550 nm": 51, "633 nm": 45, "650 nm": 45}, "permittivity_at_633_nm": {"ε1": -0.03, "ε2": 12}, "dip_in_reflectance": {"wavelength_nm": 410, "reflectance_percent": 42}, "interband_ε2": {"0.5 eV": 22, "0.75 eV": 33, "1 eV": 21, "1.25 eV": 14, "1.5 eV": 13, "2 eV": 12, "3 eV": 5.6, "5 eV": 1.6}, "plasmonic_quality_−ε1/ε2_at_633_nm": 0.0, "colour_CIELAB": {"L*": 76, "a*": -9, "b*": 3, "C*": 9}, "sunlight_absorbed_by_an_opaque_piece_percent": 49, "daylight_through_a_10_nm_film_percent": 36, "absorption_of_a_small_sphere_in_water_um2_per_um3": {"400 to 700 nm": 32, "700 to 1350 nm": 9.9}, "mean_interband_ε2_from_800_to_2500_nm": 21}, "structure": {"cell": {"a": 12.111}, "sites": [["Ba", "8c", 0.25, 0.25, 0.25], ["Sr", "24e", 0.2471, 0, 0], ["Ir", "4a", 0, 0, 0], ["Pt", "4b", 0.5, 0.5, 0.5]], "relaxed_in": "r²SCAN", "starting_structure": "a calculated one from the Alexandria database"}, "ground_state": {"method": "r²SCAN", "program": "dft", "energy_above_hull_meV_per_atom": 71, "magnetic_order": "none"}, "notes_on_the_results": {"notes": ["The mean ε₁ first rises through zero at 0.50 eV, but with an ε₂ of 27 that is too damped to count as a plasmon. The lowest zero that is sharp, or has little loss, is the plasmon at 5.58 eV.", "Up to 8 eV, the mean ε₂ of the transitions between bands has local peaks of 33 at 0.8 eV and 1.8 at 6.5 eV. It is already over 1 at 0.3 eV, the lowest energy that is looked at, so no onset is given. A clear window, in which it stays under 1 just above the plasmon, is looked for only where the plasmon lies under 5 eV.", "Between 0.5 and 5 eV, a small sphere of it in water absorbs with its most prominent peak at 3.76 eV, where its cross-section for each volume is 134 μm² per μm³ and ε is −2.6 + 2.7i. The sphere's plasmon needs ε₁ near −3.5 and a small ε₂."]}, "run_times": {"this_property": ["r²SCAN single point with independent-particle optics (10 atoms, 5×5×5 k-mesh, 224 bands, k·p interpolation between the k-points): 55 s on 4 vCPUs (AMD EPYC)."]}}